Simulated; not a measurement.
{"material": "amorphous SiO₂/largely crystalline HfO₂ with an oxide layer of 50% C and 50% Ta", "family": "dipole layers between amorphous silica and largely crystalline hafnia", "design": {"dopant": "Ta", "codopant": "C", "share": 50}, "added_cations_1e14_per_cm2": {"C": 3.63, "Ta": 3.63}, "method": "Learned potentials made this structure. NEP89 quenched the two films, and PET-MAD relaxed them, and then, with every mass set to 25 u, melted the middle of the stack at 5000 K, held it at 3200 K for 4.5 ps, cooled it to 1400 K in 9 ps and then to 100 K, and relaxed it. r²SCAN at 500 eV (PAW, Γ point, dipole correction) then relaxed it for up to 12 steps, towards 0.12 eV/Å. Atoms tagged 0 stayed where the potentials put them, and those tagged 2 moved as one body. The undoped stacks' and crystalline oxides' values were calculated beforehand in the DFT code, with the same PAW files. A threshold shift is the vacuum step of a blank, which is the same stack with a layer of HfO₂, less this stack's. In trials with C alone, no chain of bonds joined the silica to the hafnia in 12 of 16 cells. The shift of such a cell is that of two separate faces with the oxide between them, and not of a bonded gate stack. About half of the carbon was free CO₂.", "check_against_measurements": "This method missed its check: for six elements, differences between mean shifts were 0.32 V off, where 0.25 was allowed and predicting no change gives 0.44. That supports a large change's direction, and not its size. The other quantities are unchecked.", "limits": "There is no silicon channel, gate metal or fixed charge, and the layer was put at the interface by hand. The potentials have no explicit long-range electrostatics. PET-MAD's energies favour large dipoles more than r²SCAN's do, so it probably exaggerates differences between layers. The slab's free faces can set its gap. The melt's height is fixed by an assumed volume for each oxide, which the added thickness mostly repeats.", "note": "This is one small glass. Its step scatters from glass to glass by 0.6 to 1.2 V, depending on the layer, so only the mean of many is a prediction. A state's shares are as the DFT code divides it among the atoms, and another division would give other shares.", "zero_of_the_shifts": "The blank only adds HfO₂ to HfO₂, which should shift nothing, yet its vacuum step lies 0.26 ± 0.05 V from that of the stack with no layer, for an unknown cause. So the zero of these shifts is unsure by about that much, and those from the blank were mostly more negative than the measured ones.", "threshold_shift_of_all_cells_V": {"mean": -0.28, "standard_error": 0.088, "cells": 122, "mean_from_the_stack_with_no_layer": -0.017}, "r2SCAN": {"vacuum_step_hafnia_less_silica_eV": -2.846, "slab_gap_eV": 3.106, "highest_filled_state_shares": {"O": 0.95, "Si": 0.04, "Hf": 0.0, "C": 0.0, "Ta": 0.01}, "lowest_empty_state_shares": {"O": 0.34, "Si": 0.0, "Hf": 0.04, "C": 0.02, "Ta": 0.6}, "threshold_shift_V": 1.87, "largest_force_left_eV_per_angstrom": 1.2, "dopants": {"C": {"effective_coordination_number": 2.24, "oxygen_bond_angstrom": 1.193, "share_of_its_oxygens_on_Si": 0.0, "share_of_its_oxygens_on_Hf": 0.33}, "Ta": {"effective_coordination_number": 4.79, "oxygen_bond_angstrom": 1.932, "share_of_its_oxygens_on_Si": 0.12, "share_of_its_oxygens_on_Hf": 0.59}}, "Si_O_Si_bridges": 47, "oxygens_on_one_Si": 3, "O_O_bonds": 0}, "structure_from_the_learned_potentials": {"cell_angstrom": [10.5, 10.5, 30.0], "elements": "O O O O O O Si O Si Si Si O O O O O Si Si Si O O O O O O Si Si Si O O O Si O O O O Si O O O O Si O O O O Si Si O O Si Si O O Si O O O O O Si Si Si Si O O O Si O O O Si O O Hf O O Hf O Hf O O O Hf O Hf O O O O Hf O Hf Hf Hf Hf O O O O O O Hf O O O Hf O Hf O O O O Hf O O Hf Hf O O O Hf O O Hf O Hf O O O Hf Hf O O O Hf Hf O O O O Hf O O O C O O O O O O Ta C O C O C O O O O Ta O Ta O O O Ta O", "tags": "10111001101101000101001001100010000101111001000010001111001111100101010121112212222122111221211121121122211112112222121221122112211122122111222111111111111111111111111111", "positions_angstrom": [[7.935, 2.715, 9.626], [5.072, 6.774, 6.451], [5.866, 5.92, 9.614], [7.645, 4.47, 11.453], [0.346, 8.388, 11.938], [7.881, 7.636, 6.114], [1.552, 8.604, 6.456], [5.67, 8.317, 10.738], [4.614, 4.96, 9.601], [4.148, 9.952, 6.289], [7.621, 0.283, 11.562], [3.549, 5.266, 10.76], [2.979, 3.093, 6.358], [3.497, 1.889, 12.74], [3.766, 5.393, 8.181], [9.77, 1.144, 8.546], [4.413, 2.364, 6.59], [5.285, 8.687, 12.342], [8.202, 1.289, 8.949], [5.43, 3.572, 10.156], [1.189, 4.68, 7.94], [5.832, 3.13, 6.282], [1.542, 0.278, 12.073], [2.469, 7.542, 7.321], [9.342, 5.638, 5.393], [0.693, 6.851, 11.55], [3.166, 0.523, 11.886], [9.357, 4.074, 5.839], [6.7, 7.83, 8.305], [0.802, 9.751, 7.32], [0.992, 6.609, 9.948], [0.252, 5.694, 8.801], [4.373, 0.968, 5.741], [9.897, 6.681, 7.8], [2.63, 5.498, 5.858], [7.999, 6.955, 10.491], [3.447, 0.871, 8.743], [6.989, 1.827, 11.783], [0.502, 9.883, 9.899], [9.816, 1.771, 14.51], [9.881, 5.969, 11.982], [7.42, 2.819, 6.562], [1.883, 1.278, 8.56], [3.738, 4.568, 13.26], [0.444, 3.66, 5.751], [4.423, 2.023, 8.178], [1.805, 4.212, 6.483], [0.62, 0.262, 8.559], [6.698, 9.749, 12.376], [3.784, 10.035, 7.881], [9.432, 7.019, 6.26], [6.34, 7.835, 6.728], [3.995, 9.724, 12.379], [9.601, 4.917, 9.658], [6.559, 7.342, 9.831], [1.964, 6.376, 12.437], [8.34, 2.939, 5.153], [7.462, 1.465, 7.495], [1.299, 1.847, 17.422], [3.627, 0.73, 10.341], [3.83, 3.047, 13.826], [8.737, 5.546, 10.89], [3.51, 5.876, 12.269], [3.541, 6.37, 6.906], [8.438, 3.956, 7.237], [7.635, 0.113, 9.906], [2.795, 9.296, 5.584], [6.913, 3.159, 10.787], [5.598, 9.187, 6.164], [9.27, 0.09, 11.907], [0.24, 7.899, 5.717], [0.242, 9.94, 11.495], [7.743, 3.131, 22.828], [3.753, 1.488, 21.174], [2.454, 6.68, 20.734], [6.447, 5.073, 20.516], [7.743, 10.132, 22.829], [3.904, 1.377, 23.326], [5.262, 9.371, 17.145], [1.239, 6.626, 24.421], [7.787, 1.379, 24.786], [10.271, 6.628, 23.027], [10.27, 3.128, 23.029], [7.623, 3.185, 20.619], [2.534, 4.877, 24.797], [1.24, 3.126, 24.421], [3.482, 8.371, 21.246], [10.014, 4.861, 14.785], [8.473, 1.327, 21.012], [7.786, 4.879, 24.784], [6.494, 3.126, 24.415], [1.114, 6.473, 15.231], [9.157, 4.877, 23.313], [4.521, 1.21, 19.273], [2.286, 3.247, 20.805], [7.628, 9.87, 20.684], [0.093, 1.377, 24.842], [3.743, 4.872, 21.063], [9.002, 6.599, 19.218], [5.347, 1.376, 24.847], [7.167, 4.314, 16.72], [3.562, 6.389, 18.902], [1.24, 10.126, 24.422], [0.092, 4.878, 24.843], [2.493, 6.63, 22.84], [0.996, 3.486, 19.223], [0.076, 1.687, 19.069], [1.134, 4.982, 21.208], [10.354, 8.254, 19.054], [10.269, 10.126, 23.03], [1.068, 8.233, 20.672], [6.011, 2.855, 19.43], [5.018, 10.127, 23.034], [6.493, 6.626, 24.415], [2.534, 1.38, 24.798], [5.346, 8.376, 24.846], [4.91, 4.693, 19.216], [9.157, 1.377, 23.314], [6.273, 0.154, 19.285], [2.492, 3.131, 22.838], [7.744, 6.631, 22.828], [7.601, 6.721, 20.73], [9.04, 3.192, 19.181], [2.534, 8.379, 24.795], [3.906, 8.376, 23.324], [8.981, 8.408, 21.165], [5.849, 2.734, 16.372], [5.346, 4.876, 24.846], [7.786, 8.378, 24.783], [8.871, 4.837, 21.225], [10.24, 4.949, 19.73], [2.091, 10.027, 20.721], [0.092, 8.376, 24.843], [5.018, 3.127, 23.034], [1.979, 4.809, 17.039], [6.494, 10.126, 24.416], [9.157, 8.377, 23.313], [6.271, 5.951, 17.967], [4.297, 1.669, 17.22], [3.205, 10.284, 19.176], [5.018, 6.626, 23.032], [3.904, 4.876, 23.325], [2.492, 10.133, 22.839], [8.469, 9.473, 18.745], [2.804, 2.927, 15.139], [9.764, 0.885, 15.246], [6.442, 8.262, 20.638], [1.588, 9.012, 14.531], [4.568, 4.141, 17.171], [5.289, 2.799, 14.527], [1.07, 6.35, 19.071], [3.245, 10.45, 15.264], [2.735, 3.015, 17.018], [0.312, 5.66, 14.99], [3.438, 3.108, 19.107], [6.629, 5.474, 16.838], [1.134, 1.516, 20.794], [2.417, 9.729, 14.893], [3.799, 7.235, 16.274], [7.147, 1.172, 16.726], [4.533, 7.091, 12.533], [0.396, 10.203, 19.297], [7.044, 9.983, 17.498], [7.417, 8.586, 16.282], [5.575, 7.981, 15.834], [5.496, 8.567, 14.142], [6.435, 6.165, 15.763], [9.71, 0.01, 16.014], [2.365, 6.651, 17.38], [1.151, 8.096, 17.445]]}, "structure_after_r2SCAN": {"cell_angstrom": [10.5, 10.5, 30.0], "elements": "O O O O O O Si O Si Si Si O O O O O Si Si Si O O O O O O Si Si Si O O O Si O O O O Si O O O O Si O O O O Si Si O O Si Si O O Si O O O O O Si Si Si Si O O O Si O O O Si O O Hf O O Hf O Hf O O O Hf O Hf O O O O Hf O Hf Hf Hf Hf O O O O O O Hf O O O Hf O Hf O O O O Hf O O Hf Hf O O O Hf O O Hf O Hf O O O Hf Hf O O O Hf Hf O O O O Hf O O O C O O O O O O Ta C O C O C O O O O Ta O Ta O O O Ta O", "tags": "10111001101101000101001001100010000101111001000010001111001111100101010121112212222122111221211121121122211112112222121221122112211122122111222111111111111111111111111111", "positions_angstrom": [[7.934, 2.716, 9.626], [5.072, 6.774, 6.451], [5.881, 5.918, 9.621], [7.658, 4.471, 11.46], [0.336, 8.401, 11.944], [7.881, 7.636, 6.114], [1.552, 8.604, 6.456], [5.683, 8.339, 10.699], [4.623, 4.967, 9.583], [4.148, 9.952, 6.289], [7.633, 0.303, 11.552], [3.54, 5.306, 10.715], [2.979, 3.093, 6.358], [3.507, 1.912, 12.632], [3.766, 5.393, 8.181], [9.77, 1.144, 8.546], [4.413, 2.364, 6.59], [5.29, 8.718, 12.282], [8.202, 1.289, 8.949], [5.429, 3.581, 10.166], [1.189, 4.68, 7.94], [5.832, 3.13, 6.282], [1.544, 0.275, 12.083], [2.469, 7.542, 7.321], [9.342, 5.638, 5.393], [0.686, 6.871, 11.54], [3.159, 0.51, 11.855], [9.357, 4.074, 5.839], [6.7, 7.83, 8.305], [0.802, 9.751, 7.32], [0.983, 6.621, 9.946], [0.252, 5.694, 8.801], [4.373, 0.968, 5.741], [9.897, 6.681, 7.8], [2.63, 5.498, 5.858], [8.007, 6.958, 10.5], [3.447, 0.871, 8.743], [7.006, 1.842, 11.788], [0.509, 9.887, 9.903], [9.752, 1.776, 14.645], [9.888, 5.974, 11.992], [7.42, 2.819, 6.562], [1.883, 1.278, 8.56], [3.756, 4.616, 13.178], [0.444, 3.66, 5.751], [4.423, 2.023, 8.178], [1.805, 4.212, 6.483], [0.62, 0.262, 8.559], [6.699, 9.768, 12.351], [3.784, 10.035, 7.881], [9.432, 7.019, 6.26], [6.34, 7.835, 6.728], [3.992, 9.731, 12.367], [9.606, 4.917, 9.666], [6.573, 7.34, 9.822], [1.971, 6.418, 12.42], [8.34, 2.939, 5.153], [7.462, 1.465, 7.495], [1.403, 1.85, 17.21], [3.636, 0.693, 10.324], [3.861, 3.087, 13.665], [8.745, 5.549, 10.893], [3.51, 5.927, 12.208], [3.541, 6.37, 6.906], [8.438, 3.956, 7.237], [7.636, 0.117, 9.906], [2.795, 9.296, 5.584], [6.918, 3.17, 10.784], [5.598, 9.187, 6.164], [9.275, 0.111, 11.902], [0.24, 7.899, 5.717], [0.238, 9.95, 11.492], [7.715, 3.164, 22.588], [3.741, 1.514, 20.934], [2.443, 6.721, 20.498], [6.464, 5.125, 20.212], [7.714, 10.165, 22.589], [3.876, 1.41, 23.086], [5.284, 9.303, 17.052], [1.211, 6.659, 24.181], [7.759, 1.412, 24.546], [10.243, 6.661, 22.787], [10.242, 3.161, 22.789], [7.629, 3.209, 20.363], [2.506, 4.91, 24.557], [1.211, 3.159, 24.181], [3.466, 8.399, 21.005], [10.041, 4.611, 14.658], [8.448, 1.365, 20.814], [7.758, 4.912, 24.544], [6.466, 3.159, 24.175], [0.725, 6.562, 15.044], [9.128, 4.91, 23.073], [4.514, 1.246, 19.036], [2.265, 3.275, 20.556], [7.616, 9.905, 20.46], [0.065, 1.41, 24.602], [3.738, 4.908, 20.832], [9.005, 6.63, 18.982], [5.319, 1.409, 24.607], [7.178, 4.374, 16.648], [3.558, 6.431, 18.685], [1.212, 10.159, 24.182], [0.064, 4.911, 24.603], [2.465, 6.663, 22.6], [1.008, 3.527, 18.938], [0.09, 1.698, 18.759], [1.114, 5.0, 20.968], [10.348, 8.286, 18.828], [10.241, 10.159, 22.79], [1.059, 8.262, 20.441], [6.006, 2.894, 19.195], [4.989, 10.16, 22.794], [6.465, 6.658, 24.175], [2.506, 1.413, 24.558], [5.318, 8.408, 24.606], [4.903, 4.749, 18.983], [9.129, 1.41, 23.074], [6.274, 0.219, 19.1], [2.464, 3.164, 22.598], [7.716, 6.663, 22.588], [7.61, 6.766, 20.489], [9.05, 3.195, 18.943], [2.506, 8.412, 24.555], [3.878, 8.409, 23.084], [8.974, 8.436, 20.94], [5.872, 2.793, 16.181], [5.318, 4.909, 24.606], [7.758, 8.411, 24.543], [8.862, 4.863, 20.979], [10.244, 4.971, 19.484], [2.082, 10.072, 20.47], [0.064, 8.408, 24.603], [4.989, 3.159, 22.794], [1.969, 4.888, 16.759], [6.466, 10.158, 24.176], [9.129, 8.409, 23.073], [6.196, 6.147, 17.631], [4.309, 1.73, 16.994], [3.198, 10.322, 18.928], [4.99, 6.659, 22.792], [3.876, 4.909, 23.085], [2.464, 10.166, 22.599], [8.448, 9.469, 18.567], [2.824, 2.951, 14.96], [9.696, 1.249, 15.665], [6.438, 8.294, 20.42], [0.618, 9.561, 14.7], [4.571, 4.205, 16.963], [5.329, 2.854, 14.348], [1.062, 6.382, 18.837], [2.751, 10.314, 15.216], [2.76, 3.091, 16.813], [0.135, 5.581, 14.826], [3.45, 3.154, 18.888], [6.662, 5.546, 16.595], [1.128, 1.558, 20.519], [1.691, 9.927, 14.957], [3.791, 7.216, 16.049], [7.045, 1.171, 16.476], [4.55, 7.117, 12.483], [0.396, 10.228, 19.086], [7.03, 9.998, 17.304], [7.463, 8.632, 16.103], [5.603, 7.922, 15.712], [5.507, 8.583, 14.074], [6.558, 6.14, 15.459], [9.617, 0.734, 16.739], [2.361, 6.701, 17.164], [1.166, 8.162, 17.234]]}, "run_times": ["melt and quench of 2 cells with the learned potential PET-MAD, 64 runs (170 atoms): 2,721 to 7,234 s each on 4 vCPUs (AMD EPYC, Intel Xeon).", "r²SCAN relaxation, 125 runs (170 atoms): 143 to 1,451 s each on 16 vCPUs (AMD EPYC, Intel Xeon).", "HSE06 single point, 4 runs (170 atoms): 526 to 774 s each on 16 vCPUs (AMD EPYC, Intel Xeon)."]}